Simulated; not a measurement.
{"material": "amorphous TiO₂", "defect": "interstitial Ca", "method": "These results are calculated by density functional theory, in the hybrid HSE06 unless a key names another functional. The film is modelled by 6 periodic cells, with no surface, which were chosen from 8 for a low energy and a wide gap. First the learned potential PET-MAD-S 1.6 quenched them from the melt at about 50 K/ps, with springs to keep hot anions from pairing. r²SCAN then aged each by keeping whichever of over 100 local disturbances lowered it, and r²SCAN+rVV10 relaxed it to zero stress. Plain r²SCAN then relaxed its atoms once more. Each site is a random hollow of a cell. The film only relaxes about the defect, and isn't melted or annealed with it, so an impurity that was there during growth may be bonded otherwise. The search can move the defect by a bond or more, and to another place at each charge. Our plane-wave PAW DFT code relaxed each charge at fixed volume and spin, first in r²SCAN (500 eV) from distorted starts and from the neighbouring charges' structures, and then in HSE06 (450 eV) from the best of those, at Γ. Spin–orbit coupling and zero-point motion are left out. Charged cells have Kumagai and Oba's correction, and vertical levels that of Gake et al., both in our own code, with the film's dielectric constants from perturbation theory in r²SCAN, at Γ in one to three of its cells.", "known_error": "In our tests, mostly on vacancies, H and main-group guests in oxides and nitrides, a site's thermodynamic level in HSE06 moved by 0.05 eV in VASP at the same structures (root mean square), by 0.2 in a cell four times as large, and by 0.2 with 60% more starts, which moved a mean of six sites by 0.1. Most hardly moved, and a few by 1 eV or more. Those starts moved HSE06's vertical levels by 0.4 eV, and formation energies in both HSE06 and r²SCAN by 0.2, apart from two sites in Si₃N₄. Where we compared them, HSE06's gaps of such cells lay from about 1.5 eV under measured ones (SiO₂ and AlN) to about 1 over (Nb₂O₅), so whether a level near an edge is in a real film's gap isn't settled.", "check_against_measurements": "In HSE06, eleven vertical levels in amorphous oxides were 0.9 eV from measured absorption, photoemission and detrapping energies (root mean square), which misses our bar of 0.6, though an absorption also has the attraction that these leave out. The error in a change was 1.2 eV, against 2.1 for predicting none. HSE06's thermodynamic levels in two silicate glasses failed against redox potentials in melts: under 80% of pairs were in order, and changes were worse than predicting none. A melt compensates each charge and these cells don't, and the errors follow the defect's charge, by about 1 eV for each unit.", "definitions": "A level is the Fermi level at which two relaxed charges are equal in energy, whatever barrier lies between them. A vertical level keeps the atoms of its first charge, and has no attraction between electron and hole. Each method's edges are its own highest filled and lowest empty levels of the same cell with nothing added. They can be tail states, and they and the film's own traps can lie on the miscoordinated atoms that a fast quench leaves. U is the level at which a charge gains an electron less that at which it loses one. It is given only at sites where every carrier is on or beside the defect, and the spin on the Ca changes in both steps with no bond between anions made or broken, so its mean needn't be the difference of the mean levels. A carrier counts as spread if under about half of it lies in a sphere of 15 atoms' volume. So small a cell can't hold a shallow, hydrogen-like state. A state with no unpaired electron is spin-restricted. Each method has its own state of each charge, which is the lowest that it found, except that one with a spread carrier has to be 0.7 eV lower to count, and one with a carrier trapped elsewhere 0.5 eV. Charges that weren't tried can be lower, as the film itself can trap further carriers. A bond is any contact within 0.45 Å of the covalent radii's sum that no third atom bridges at over 80°. Formation energies have the Fermi level at the method's own valence edge, and exchange atoms with fcc Ca. They leave out what the glass itself gained, where undoing the defect shows a gain. If the Ca held all the change, its formal valence would be the charge. An atom's spin or share is that in its Voronoi cell.", "charges_tried": ["+2", "+1", "0"], "site": "3 of 6", "place_angstrom": [0.13, 0.71, 8.29], "the_host_cells_atoms_by_number_of_bonds_in_r2scan": {"O": {"2": 15, "3": 51, "4": 6}, "Ti": {"5": 11, "6": 23, "7": 2}}, "structure_before_relaxing_made_from_the_r2scan_host": {"lattice_angstrom": [[10.487, 0.106, 0.014], [0.114, 10.981, 0.241], [0.017, 0.239, 10.713]], "positions_angstrom": {"O1": [6.76, 10.45, 10.22], "O2": [5.53, 4.83, 2.28], "O3": [4.77, 5.55, 10.15], "O4": [4.25, 8.07, 8.54], "O5": [6.57, 1.28, 1.33], "O6": [2.35, 3.66, 6.35], "O7": [2.44, 10.53, 4.53], "O8": [7.01, 5.62, 9.1], "O9": [0.89, 9.74, 0.11], "O10": [2.96, 9.18, 2.09], "O11": [5.14, 6.14, 7.32], "O12": [2.54, 11.28, 7.85], "O13": [1.26, 11.02, 2.43], "O14": [10.51, 5.24, 1.99], "O15": [5.25, 8.4, 5.93], "O16": [8.03, 5.24, 6.68], "O17": [10.33, 3.77, 10.89], "O18": [1.51, 1.32, -0.18], "O19": [10.34, 4.93, 7.31], "O20": [3.52, 6.74, 1.22], "O21": [10.3, 7.32, 6.8], "O22": [0.78, 2.41, 7.95], "O23": [7.03, 9.34, 4.1], "O24": [3.74, 6.77, 4.85], "O25": [6.07, 3.58, 7.82], "O26": [4.7, 3.18, 0.64], "O27": [0.74, 2.7, 3.22], "O28": [9.84, 6.08, 9.46], "O29": [2.83, 9.12, 6.83], "O30": [0.33, 7.08, 0.6], "O31": [8.21, 10.33, 1.95], "O32": [8.21, 3.77, 2.57], "O33": [4.35, 1.87, 6.59], "O34": [9.52, 1.55, 1.7], "O35": [2.28, 6.34, 6.64], "O36": [9.49, 0.78, 10.05], "O37": [1.32, 7.17, 3.48], "O38": [3.7, 0.89, 0.93], "O39": [1.83, 5.41, 9.43], "O40": [3.73, 10.24, 10.18], "O41": [3.15, 4.97, 3.31], "O42": [10.23, 10.97, 6.58], "O43": [1.46, 1.49, 5.5], "O44": [0.58, 9.13, 5.17], "O45": [6.75, 1.93, 5.93], "O46": [3.51, 2.12, 3.72], "O47": [2.32, 4.02, 0.86], "O48": [6.95, 8.31, 8.52], "O49": [8.75, 9.08, 10.48], "O50": [0.47, 4.95, 4.96], "O51": [6.54, 6.06, 4.81], "O52": [5.69, 9.83, 1.75], "O53": [7.14, 3.56, 0.11], "O54": [5.52, 7.39, 3.0], "O55": [8.14, 7.61, 2.1], "O56": [1.34, 7.93, 8.83], "O57": [5.59, 1.83, 9.49], "O58": [9.43, 2.62, 5.8], "O59": [5.1, 4.12, 5.14], "O60": [5.49, 11.17, 4.68], "O61": [5.88, 7.73, 0.26], "O62": [5.42, 10.62, 7.65], "O63": [3.34, 3.02, 9.01], "O64": [6.24, 2.22, 3.41], "O65": [7.73, 0.83, 7.91], "O66": [9.6, 9.26, 8.29], "O67": [8.37, 7.79, 5.57], "O68": [8.86, 3.25, 8.81], "O69": [8.22, 0.63, 4.18], "O70": [10.38, 9.05, 2.5], "O71": [9.11, 6.4, 3.88], "O72": [7.87, 10.01, 6.6], "Ti73": [10.1, 7.09, 2.41], "Ti74": [6.88, 0.27, 3.06], "Ti75": [0.61, 5.41, 10.81], "Ti76": [2.98, 2.71, 10.76], "Ti77": [8.49, 1.1, 5.98], "Ti78": [5.48, 0.38, 0.22], "Ti79": [4.95, 5.67, 3.89], "Ti80": [7.42, 7.51, 3.91], "Ti81": [9.43, 6.11, 5.74], "Ti82": [3.8, 7.49, 6.71], "Ti83": [4.58, 8.16, 1.65], "Ti84": [1.9, 1.37, 3.67], "Ti85": [1.07, 6.27, 8.04], "Ti86": [3.83, 9.94, 8.34], "Ti87": [7.85, 9.9, 8.75], "Ti88": [0.51, 3.39, 6.18], "Ti89": [2.47, 10.56, 0.81], "Ti90": [1.44, 9.22, 3.44], "Ti91": [6.04, 1.59, 7.64], "Ti92": [1.59, 10.61, 6.23], "Ti93": [5.01, 2.14, 4.78], "Ti94": [0.11, 8.61, 9.93], "Ti95": [6.15, 4.94, 6.49], "Ti96": [5.8, 7.1, 9.22], "Ti97": [2.7, 2.28, 7.46], "Ti98": [3.92, 4.97, 1.14], "Ti99": [9.79, -0.08, 1.13], "Ti100": [6.17, 9.84, 5.77], "Ti101": [9.58, 9.05, 6.4], "Ti102": [9.91, 3.35, 2.09], "Ti103": [5.78, 3.96, 9.72], "Ti104": [6.61, 3.27, 1.87], "Ti105": [2.11, 5.84, 4.5], "Ti106": [8.69, 4.97, 8.52], "Ti107": [7.34, 8.94, 0.95], "Ti108": [10.29, 2.3, 9.58], "Ca109": [0.13, 0.71, 8.29]}}, "gap_in_hse06_ev": 4.27, "gap_in_r2scan_ev": 3.01, "levels": [{"charges": "+2/+1", "above_valence_edge_in_hse06_ev": 3.54, "below_conduction_edge_in_hse06_ev": 0.73, "above_valence_edge_in_r2scan_ev": 2.79, "notes_on_hse06": ["Here a carrier lies mainly on the film's atoms beyond the defect's first neighbours at charge +1, in a trap that the film has anyway or that the defect made."]}, {"charges": "+1/0", "above_valence_edge_in_hse06_ev": 3.69, "below_conduction_edge_in_hse06_ev": 0.58, "above_valence_edge_in_r2scan_ev": 2.9, "notes_on_hse06": ["Here a carrier lies mainly on the film's atoms beyond the defect's first neighbours at charge +1 and 0, in a trap that the film has anyway or that the defect made."]}], "states_in_hse06": [{"charge": "+2", "unpaired_electrons": 0, "lowest_of_the_charges_tried_at_fermi_levels": "below 3.54 eV", "formation_energy_in_r2scan_ev": -9.72, "correction_included_in_hse06_ev": 0.68, "bonds_of_the_added_Ca": "O at 2.25, O at 2.26, O at 2.38, O at 2.42, O at 2.48, O at 2.60, O at 2.73 Å", "unpaired_electrons_tried_in_either_method": [0], "starts": {"HSE06": 1, "r²SCAN": 7}, "largest_force_ev_per_angstrom": 0.021, "relaxed_positions_of_atoms_that_moved_over_0.15_angstrom": {"O6": [2.46, 3.78, 5.91], "O9": [0.69, 9.84, 0.07], "O14": [10.69, 5.24, 2.13], "O17": [10.09, 3.87, 11.14], "O18": [1.61, 1.22, -0.32], "O22": [0.96, 2.64, 7.63], "O24": [3.76, 6.56, 5.02], "O27": [0.67, 2.69, 3.47], "O34": [9.43, 1.7, 1.72], "O35": [2.28, 6.31, 6.83], "O36": [9.16, 0.84, 10.32], "O40": [3.58, 10.16, 10.13], "O49": [8.6, 8.94, 10.45], "O53": [7.19, 3.39, 0.14], "O56": [1.23, 7.92, 8.94], "O66": [9.6, 9.43, 8.39], "O68": [8.95, 3.22, 8.94], "Ti73": [10.3, 7.09, 2.58], "Ti88": [0.47, 3.34, 6.0], "Ti94": [-0.01, 8.57, 10.02], "Ti97": [2.74, 2.34, 7.32], "Ti102": [9.93, 3.53, 2.37], "Ti105": [2.33, 5.31, 4.88], "Ti108": [8.77, 2.58, 10.67], "Ca109": [0.14, 0.77, 8.61]}}, {"charge": "+1", "unpaired_electrons": 1, "carriers": "some trapped elsewhere in the film", "lowest_of_the_charges_tried_at_fermi_levels": "above 3.54 eV and below 3.69 eV", "formation_energy_in_r2scan_ev": -6.93, "correction_included_in_hse06_ev": 0.31, "bonds_of_the_added_Ca": "O at 2.24, O at 2.27, O at 2.39, O at 2.41, O at 2.48, O at 2.58, O at 2.71 Å", "atoms_with_most_spin": [{"atom": "Ti89", "spin": 0.8, "from_the_added_atom_angstrom": 3.5, "bonds": "O at 1.99, O at 1.99, O at 2.00, O at 2.05, O at 2.08, O at 2.13 Å"}], "unpaired_electrons_tried_in_either_method": [1], "starts": {"HSE06": 2, "r²SCAN": 17}, "largest_force_ev_per_angstrom": 0.03, "relaxed_positions_of_atoms_that_moved_over_0.15_angstrom": {"O6": [2.44, 3.8, 5.95], "O9": [0.62, 9.81, 0.08], "O14": [10.7, 5.22, 2.15], "O15": [5.13, 8.5, 5.93], "O17": [10.1, 3.87, 11.14], "O18": [1.57, 1.27, -0.31], "O22": [0.96, 2.62, 7.65], "O24": [3.76, 6.6, 5.05], "O27": [0.65, 2.68, 3.47], "O34": [9.41, 1.7, 1.7], "O35": [2.28, 6.33, 6.85], "O36": [9.14, 0.84, 10.31], "O49": [8.58, 8.89, 10.43], "O53": [7.21, 3.37, 0.12], "O54": [5.35, 7.41, 3.01], "O55": [7.98, 7.63, 2.15], "O56": [1.22, 7.92, 8.96], "O66": [9.59, 9.44, 8.39], "O68": [8.96, 3.23, 8.93], "Ti73": [10.32, 7.06, 2.6], "Ti88": [0.47, 3.34, 6.03], "Ti94": [-0.04, 8.55, 10.04], "Ti97": [2.75, 2.34, 7.33], "Ti102": [9.9, 3.52, 2.36], "Ti105": [2.31, 5.35, 4.92], "Ti108": [8.78, 2.57, 10.67], "Ca109": [0.15, 0.74, 8.62]}}, {"charge": "0", "unpaired_electrons": 2, "carriers": "some trapped elsewhere in the film", "lowest_of_the_charges_tried_at_fermi_levels": "above 3.69 eV", "formation_energy_in_r2scan_ev": -4.03, "bonds_of_the_added_Ca": "O at 2.25, O at 2.27, O at 2.38, O at 2.41, O at 2.47, O at 2.60, O at 2.69 Å", "atoms_with_most_spin": [{"atom": "Ti89", "spin": 0.81, "from_the_added_atom_angstrom": 3.5, "bonds": "O at 1.98, O at 1.99, O at 2.00, O at 2.05, O at 2.08, O at 2.13 Å"}, {"atom": "Ti95", "spin": 0.75, "from_the_added_atom_angstrom": 6.5, "bonds": "O at 1.86, O at 1.96, O at 1.96, O at 2.04, O at 2.05 Å"}], "other_minima": [{"uncorrected_energy_over_this_in_hse06_ev": 0.22, "unpaired_electrons": 0}], "unpaired_electrons_tried_in_either_method": [0, 2], "starts": {"HSE06": 2, "r²SCAN": 30}, "largest_force_ev_per_angstrom": 0.016, "relaxed_positions_of_atoms_that_moved_over_0.15_angstrom": {"O6": [2.45, 3.83, 5.93], "O9": [0.6, 9.81, 0.11], "O14": [10.72, 5.2, 2.15], "O15": [5.09, 8.51, 5.93], "O17": [10.1, 3.87, 11.14], "O21": [10.23, 7.41, 6.97], "O22": [0.96, 2.64, 7.65], "O24": [3.81, 6.51, 5.1], "O27": [0.64, 2.68, 3.48], "O34": [9.41, 1.7, 1.7], "O35": [2.25, 6.39, 6.83], "O36": [9.14, 0.84, 10.31], "O37": [1.41, 7.24, 3.59], "O49": [8.57, 8.87, 10.43], "O53": [7.2, 3.34, 0.11], "O54": [5.29, 7.38, 3.0], "O55": [7.93, 7.61, 2.13], "O56": [1.22, 7.94, 8.98], "O59": [5.25, 4.05, 5.0], "O66": [9.59, 9.47, 8.4], "O67": [8.51, 7.91, 5.51], "O68": [8.97, 3.23, 8.92], "Ti73": [10.39, 7.04, 2.62], "Ti88": [0.48, 3.36, 6.02], "Ti94": [-0.05, 8.55, 10.05], "Ti97": [2.75, 2.37, 7.33], "Ti99": [9.77, -0.11, 1.28], "Ti102": [9.89, 3.51, 2.36], "Ti105": [2.31, 5.37, 4.86], "Ti108": [8.79, 2.57, 10.65], "Ca109": [0.16, 0.76, 8.62]}}]}